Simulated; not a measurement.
{"formula": "MoO3", "space_group": "Pnma", "property": "the optical frequencies, with the atoms that move in each", "method": {"name": "lattice dynamics at Γ, starting from the crystal as relaxed in SCAN", "program": "VASP 6.6.1", "run_in": "SCAN", "as_run": ["VASP calculated the vibrations at Γ from displacements in SCAN, for the relaxed crystal."], "in_general": "The harmonic frequencies at the zone centre of the primitive cell are calculated in the ground state's own method and magnetic order, for a metal or an insulator. They leave out the longitudinal shift, anharmonicity and the rest of the zone, so they can't show that a crystal is stable. Against 15 or more crystals' measurements, r²SCAN's and HSE06's highest frequency was typically 2 or 3% off, more if soft. Our DFT code gives the force constants, or VASP the forces on displaced atoms, from which our own scripts take them. The scripts impose the crystal's symmetry and the acoustic sum rule, and find the modes."}, "notes": ["VASP calculated the vibrations at Γ from displacements in SCAN, for the relaxed crystal."], "structure": {"cell": {"a": 14.432, "b": 3.672, "c": 3.917}, "sites": [["Mo", "4c", 0.101, 0.25, 0.0707], ["O", "4c", 0.0862, 0.25, 0.5118], ["O", "4c", 0.216, 0.25, 0.0248], ["O", "4c", 0.4369, 0.25, 0.4931]], "relaxed_in": "SCAN", "starting_structure": "a measured one from the Crystallography Open Database"}, "values": {"lowest_optical_vibration_at_Γ_in_cm⁻¹": 31, "highest_vibration_at_Γ_without_the_longitudinal_shift_in_cm⁻¹": 1059}, "notes_on_the_results": {"notes": ["Optical vibrations at Γ in cm⁻¹, each with the element that has the largest share of its kinetic energy: 31 (66% Mo), 44 (69% Mo), 49 (70% Mo), 74 (70% Mo), 89 (75% Mo), 105 (74% Mo), 119 (84% Mo), 143 (70% Mo), 143 (70% Mo), 185 (100% O), 200 (90% O), 217 (93% O), 226 (96% O), 236 (100% O), 236 (98% O), 251 (99% O), 256 (70% O), 261 (99% O), 274 (85% O), 275 (80% O), 284 (86% O), 336 (87% O), 338 (89% O), 338 (85% O), 345 (83% O), 356 (92% O), 366 (95% O), 367 (91% O), 367 (91% O), 436 (81% O), 470 (91% O), 471 (91% O), 487 (84% O), 525 (97% O), 525 (97% O), 637 (98% O), 637 (98% O), 780 (90% O), 787 (90% O), 788 (90% O), 789 (90% O), 1008 (88% O), 1053 (85% O), 1055 (85% O), 1059 (85% O). In a polar crystal these are the transverse frequencies.", "Each element's frequency in cm⁻¹, if one of its atoms moved in every primitive cell, all in step, with the other atoms held, as a root mean square over sites and directions: Mo 323 and O 516. That leaves out the forces between an atom and its own copies, the nearest 3.7 Å away, so an atom that moved alone could be far faster. The root mean square of all the frequencies at Γ, with the three acoustic ones as zero, is 475 cm⁻¹."]}, "run_times": {"this_calculation": ["VASP, SCAN forces in one displaced cell for Γ phonons, 16 runs (16 atoms, 50 k-points): 1.9 to 3.1 min each on 16 vCPUs, summing to 38 min."]}}